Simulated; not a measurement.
{"title": "SiHCl₃(g) → SiHCl₂* + Cl*, at neighbouring atoms of two dimers in one row (bare Si and bare Si) on otherwise H-covered Si(001)-2×1", "sort": "dissociative adsorption", "process": "epitaxy on Si from the vapour, or its doping, pretreatment or contamination", "equation": "SiHCl₃(g) → SiHCl₂* + Cl*", "surface": "H-covered Si(001)-2×1: rows of dimers, eight to a cell. Each dangling bond bears H, except at the reacting site. The site is neighbouring atoms of two dimers in one row (Si and Si), which are bare. What it costs to uncover a site isn't counted. In the equation, * marks a group on the surface.", "molecules": ["trichlorosilane"], "series": [{"series": "dissociative adsorption, as the site changes (reaction: SiHCl₃(g) → SiHCl₂* + Cl*; crystal: Si; face: (001)-2×1; cover of the other sites: H)", "what_changes": "the site", "here": "at neighbouring atoms of two dimers in one row (bare Si and bare Si)"}, {"series": "dissociative adsorption, as the site's atoms change (reaction: SiHCl₃(g) → SiHCl₂* + Cl*; crystal: Si; face: (001)-2×1; cover of the other sites: H; site: neighbouring atoms of two dimers in one row)", "what_changes": "the site's atoms", "here": "at neighbouring atoms of two dimers in one row (bare Si and bare Si)"}, {"series": "dissociative adsorption, as the reaction changes (crystal: Si; face: (001)-2×1; cover of the other sites: H; at neighbouring atoms of two dimers in one row (bare Si and bare Si))", "what_changes": "the reaction", "here": "SiHCl₃(g) → SiHCl₂* + Cl*"}], "method": {"slab": "The slab has 7 atomic layers, and was built at the bulk's r²SCAN+rVV10 lattice constants. Its lowest two layers are held, as is the underside's ending of H. The top's reconstruction and cover were chosen, and weren't tested against others. For this record DFT relaxed all but the 64 held atoms of the slab's 158 (Si₁₁₂H₄₆), in a periodic cell of 15.37 by 15.37 Å at 90° (2.36 nm²) that is 27.5 Å high.", "dft": "Plane-wave PAW DFT in our DFT code, with a cutoff of 510 eV (around which the plane waves fade out), the single k-point (0.25, 0.25), Gaussian smearing of 0.02 eV and a dipole correction. Each gas is one molecule in a box, at the same cutoff. Structures were converged on r²SCAN+rVV10's own forces, to 0.03 eV/Å unless a doubt says otherwise, by our optimiser, in which a learned potential only chooses the next point. Each energy is then a single point with a search for lower electronic states, magnetic ones included. The values in HSE06-D3(BJ), rev-vdW-DF2 and RPBE are such single points on r²SCAN+rVV10's structures, and not those methods' own minima or saddles. RPBE has no dispersion term, so can put a state that dispersion binds, as it does a large adsorbed molecule, far too high.", "search": "Paths were searched with the potential PET-MAD (PET-MAD-S 1.6, learned from r²SCAN without spin), with D3(BJ) added. From 2 choices of reacting atoms it relaxed 108 poses with the bonds half made, tried to climb from 17 of them to saddles, and drove the bonds from 10 other starts, and found 10 paths, repeats included. 2 of the lowest paths were then tried in DFT. The record gives one that runs downhill from the gas if there is one, and otherwise the lowest, preferring those without side reactions. Each saddle has a negative curvature in DFT, and was followed down on both sides. A lower path, or another reaction altogether, may exist. Any barrier between the gas and the path's start wasn't searched for in DFT.", "zero_point_terms": "They are harmonic, from the vibrations of 14 atoms at and around the reacting bonds, with all the others held. Each is for r²SCAN+rVV10's own states, and needn't suit a method whose value is between others."}, "known_errors": ["This sort of step missed our check against measurements. Against 3 measured activation energies of hydrides' and HCl's sticking on Si(001) and Ge(001), with zero-point terms added and the lowest of our mechanisms for each, r²SCAN+rVV10 was off by 0.33 eV on average (98% of their mean size), and too low in each. On the same structures the error was 0.26 eV (77%) in HSE06-D3(BJ), 0.21 eV (62%) in rev-vdW-DF2, 0.19 eV (57%) in RPBE. An apparent activation energy of sticking is only a rough measure of the saddle's energy from the gas.", "In 94 random steps of this kind, a second search with two to four times the tries found a path more than 0.1 eV lower, or one with no barrier, in 6, where barriers averaged 1.0 eV. Six slower ones hadn't ended, and neither search can find a mechanism that wasn't among its routes.", "On our structures, mostly of non-metals, VASP's single points repeated 133 of r²SCAN+rVV10's barriers to 0.008 eV on average (1% of their mean size), and 159 reaction energies to 0.012 eV (1%). A finer k-mesh moved such values by under 0.01 eV on average (under 1%), and by 0.17 eV at most.", "Energies are electronic ones, extrapolated to no smearing, with no zero-point, thermal or entropy terms and no spin–orbit coupling. They hold for this slab and coverage, and the slab's size wasn't varied for this case."], "reacting_bonds": {"site_and_mechanism": "SiHCl₂ goes to a surface Si atom and Cl to the other", "bonds_to_form": ["Si159–Si15", "Cl160–Si11"], "bonds_to_break": ["Si159–Cl160"]}, "outcome": "One saddle was found on the path.", "values": [{"quantity": "barrier", "definition": "The energy of the saddle less that of the path's start.", "eV": {"r²SCAN+rVV10": 0.38, "HSE06-D3(BJ)": 0.36, "rev-vdW-DF2": 0.16, "RPBE": 0.29}, "agreement": "The slab's 3 methods with dispersion span 0.22 eV, or 58% of r²SCAN+rVV10's value.", "zero_point_term_to_add_eV": {"r²SCAN+rVV10": -0.02}}, {"quantity": "saddle's energy from the gas", "definition": "The energy of the saddle less that of the reactants apart. It's negative where the saddle lies below the gas's level.", "eV": {"r²SCAN+rVV10": -0.01, "HSE06-D3(BJ)": -0.23, "rev-vdW-DF2": -0.26, "RPBE": 0.54}, "agreement": "The slab's 3 methods with dispersion agree on the sign, and span 0.25 eV.", "zero_point_term_to_add_eV": {"r²SCAN+rVV10": -0.02}}, {"quantity": "reverse barrier", "definition": "The energy of the saddle less that of the path's end.", "eV": {"r²SCAN+rVV10": 2.54, "HSE06-D3(BJ)": 2.58, "rev-vdW-DF2": 2.33, "RPBE": 2.35}, "agreement": "The slab's 3 methods with dispersion span 0.25 eV, or 10% of r²SCAN+rVV10's value.", "zero_point_term_to_add_eV": {"r²SCAN+rVV10": -0.04}}, {"quantity": "largest rise", "definition": "Each method's own largest rise from one state to a later one, between the reactants and the products, among the states that it calculated. In r²SCAN+rVV10 it's from the path's start to the saddle.", "eV": {"r²SCAN+rVV10": 0.38, "HSE06-D3(BJ)": 0.36, "rev-vdW-DF2": 0.16, "RPBE": 0.54}, "agreement": "The slab's 3 methods with dispersion span 0.22 eV, or 58% of r²SCAN+rVV10's value.", "zero_point_term_to_add_eV": {"r²SCAN+rVV10": -0.02}}, {"quantity": "adsorption energy", "definition": "The energy of the path's start less that of the reactants apart. It's negative where the gas binds, before it reacts. Only places near the reacting sites were searched.", "eV": {"r²SCAN+rVV10": -0.39, "HSE06-D3(BJ)": -0.59, "rev-vdW-DF2": -0.42, "RPBE": 0.24}, "agreement": "The slab's 3 methods with dispersion agree on the sign, and span 0.20 eV, or 51% of r²SCAN+rVV10's value. RPBE, without dispersion, has the opposite sign to r²SCAN+rVV10.", "zero_point_term_to_add_eV": {"r²SCAN+rVV10": 0.01}}, {"quantity": "reaction energy", "definition": "The energy of the path's end less that of the reactants apart. It's negative where the step releases energy. The product is the minimum in which this path ends, and may not be the lowest.", "eV": {"r²SCAN+rVV10": -2.54, "HSE06-D3(BJ)": -2.81, "rev-vdW-DF2": -2.59, "RPBE": -1.81}, "agreement": "The slab's 3 methods with dispersion agree on the sign, and span 0.27 eV, or 11% of r²SCAN+rVV10's value. RPBE, without dispersion, has the same sign as r²SCAN+rVV10.", "zero_point_term_to_add_eV": {"r²SCAN+rVV10": 0.03}}], "rate_constants": {"about": "log₁₀ of rates in s⁻¹ over one saddle at one site, by harmonic transition-state theory. Each takes its method's energies, and r²SCAN+rVV10's quantum vibrations of the atoms that the zero-point terms cover, with those under 50 cm⁻¹ raised to that. The spread is that of the methods with dispersion. It isn't the whole error, since tunnelling, other paths, anharmonic motion and the other atoms' entropy are left out. None is given where a barrier is too low for the theory, or from a molecule that the method binds by under 3kT. They haven't been checked against measurements, and aren't rates of growth or etching.", "tables": [{"of": "From the gas over the saddle. It's for a free site and an ideal gas at 1 Torr, and holds while adsorbed molecules mostly desorb again. None is given where they would mostly fill the site.", "rates": [{"celsius": 400, "log10_per_second": {"r²SCAN+rVV10": 1.0, "HSE06-D3(BJ)": 2.6, "rev-vdW-DF2": 2.8, "RPBE": -3.1}, "spread_in_decades": 1.8}, {"celsius": 600, "log10_per_second": {"r²SCAN+rVV10": 1.2, "HSE06-D3(BJ)": 2.4, "rev-vdW-DF2": 2.6, "RPBE": -2.0}, "spread_in_decades": 1.4}, {"celsius": 800, "log10_per_second": {"r²SCAN+rVV10": 1.3, "HSE06-D3(BJ)": 2.4, "rev-vdW-DF2": 2.5, "RPBE": -1.2}, "spread_in_decades": 1.2}, {"celsius": 1000, "log10_per_second": {"r²SCAN+rVV10": 1.4, "HSE06-D3(BJ)": 2.3, "rev-vdW-DF2": 2.4, "RPBE": -0.7}, "spread_in_decades": 1.0}]}, {"of": "From the path's start over the saddle. The molecule can desorb instead, so this doesn't rank gases by how readily they react.", "rates": [{"celsius": 400, "log10_per_second": {"r²SCAN+rVV10": 9.3, "HSE06-D3(BJ)": 9.5, "rev-vdW-DF2": 11.0, "RPBE": null}, "spread_in_decades": 1.7}, {"celsius": 600, "log10_per_second": {"r²SCAN+rVV10": 10.0, "HSE06-D3(BJ)": 10.1, "rev-vdW-DF2": 11.3, "RPBE": null}, "spread_in_decades": 1.3}, {"celsius": 800, "log10_per_second": {"r²SCAN+rVV10": 10.4, "HSE06-D3(BJ)": 10.5, "rev-vdW-DF2": 11.4, "RPBE": null}, "spread_in_decades": 1.0}, {"celsius": 1000, "log10_per_second": {"r²SCAN+rVV10": 10.6, "HSE06-D3(BJ)": 10.8, "rev-vdW-DF2": 11.5, "RPBE": null}, "spread_in_decades": 0.9}]}, {"of": "Backwards from the path's end over the saddle.", "rates": [{"celsius": 400, "log10_per_second": {"r²SCAN+rVV10": -5.9, "HSE06-D3(BJ)": -6.2, "rev-vdW-DF2": -4.4, "RPBE": -4.5}, "spread_in_decades": 1.8}, {"celsius": 600, "log10_per_second": {"r²SCAN+rVV10": -1.6, "HSE06-D3(BJ)": -1.8, "rev-vdW-DF2": -0.4, "RPBE": -0.5}, "spread_in_decades": 1.4}, {"celsius": 800, "log10_per_second": {"r²SCAN+rVV10": 1.1, "HSE06-D3(BJ)": 0.9, "rev-vdW-DF2": 2.1, "RPBE": 2.0}, "spread_in_decades": 1.2}, {"celsius": 1000, "log10_per_second": {"r²SCAN+rVV10": 3.0, "HSE06-D3(BJ)": 2.8, "rev-vdW-DF2": 3.8, "RPBE": 3.7}, "spread_in_decades": 1.0}]}]}, "notes": ["HSE06-D3(BJ)'s values are less sure, since the program warned of the saddle (dispersion reference change)."], "states": {"about": "All of these are r²SCAN+rVV10's, unless a key names another method. An atom's number is its place in the cell, and a bonded neighbour is any atom within about 1.3 times the sum of the covalent radii, which at a saddle can be a mere contact. Energies count from the surface before the step, with any arriving gas far away. An imaginary wavenumber is from DFT's curvature along a direction that the optimiser's model gave, so its size is a lower limit. Stiff vibrations are the harmonic ones above 1300 cm⁻¹, of the atoms around the reacting bonds alone. Bader's charges are left out where their basins were doubtful, and on a slab with covalent bonds between like atoms, where their signs can mislead. Löwdin's are on another scale, and are too positive by the electrons that their orbitals miss, as their mean shows. Atoms' moments are Hirshfeld's. A slab's gap and edges are those of the whole thin slab at its k-points, surface states and underside included, so they aren't the material's own. Those points omit Γ, so they can overstate even the slab's gap, and serve only to compare states. Where a molecule has no bound empty level, its LUMO is a state of its box. The dipole is the whole cell's, and is positive where its positive end is on top.", "in_order": [{"state": "the surface before the step", "is": "a minimum", "stiff_vibrations_per_cm": [2157, 2160], "bonded_neighbours_Å": {"Si11": "Si27 2.34, Si23 2.34, Si12 2.40", "Si15": "Si31 2.34, Si27 2.34, Si16 2.40"}, "loewdin_charges_e": {"Si11": 0.03, "Si15": 0.02, "mean of all atoms": 0.04}, "moments_muB": {"cell": 0.0, "Si15": -0.57, "Si11": 0.57}, "gap_eV": {"r²SCAN+rVV10": 1.24, "HSE06-D3(BJ)": 1.55}, "band_edges_from_the_vacuum_eV": {"r²SCAN+rVV10": {"highest_filled": -5.13, "lowest_empty": -3.89}, "HSE06-D3(BJ)": {"highest_filled": -5.3, "lowest_empty": -3.74}}, "dipole_e_Å": 0.19}, {"state": "the arriving gas", "is": "a molecule of SiHCl₃", "lengths_Å": {"Si159–Cl160": 2.03}, "stiff_vibrations_per_cm": [2303], "bonded_neighbours_Å": {"Si159": "H163 1.47, Cl162 2.03, Cl160 2.03, Cl161 2.03", "Cl160": "Si159 2.03"}, "loewdin_charges_e": {"Si159": 1.09, "Cl160": -0.22, "mean of all atoms": 0.07}, "homo_lumo_gap_eV": {"r²SCAN+rVV10": 7.45, "HSE06-D3(BJ)": 8.21}}, {"state": "the path's start", "is": "a minimum", "energy_eV": -0.39, "lengths_Å": {"Si159–Si15": 3.69, "Cl160–Si11": 3.9, "Si159–Cl160": 2.03}, "stiff_vibrations_per_cm": [2157, 2160, 2278], "bonded_neighbours_Å": {"Si11": "Si27 2.34, Si23 2.34, Si12 2.40", "Si15": "Si31 2.34, Si27 2.34, Si16 2.39", "Si159": "H163 1.47, Cl161 2.03, Cl160 2.03, Cl162 2.03", "Cl160": "Si159 2.03"}, "loewdin_charges_e": {"Si11": 0.01, "Si15": 0.01, "Si159": 1.05, "Cl160": -0.2, "mean of all atoms": 0.04}, "moments_muB": {"cell": 0.0, "Si11": 0.55, "Si15": -0.51}, "gap_eV": {"r²SCAN+rVV10": 1.2, "HSE06-D3(BJ)": 1.52}, "dipole_e_Å": 0.09}, {"state": "the saddle", "is": "a saddle", "energy_eV": -0.01, "lengths_Å": {"Si159–Si15": 2.77, "Cl160–Si11": 3.41, "Si159–Cl160": 2.09}, "angles_deg": {"Cl160–Si159–Si15": 84, "Si159–Cl160–Si11": 97}, "imaginary_wavenumber_per_cm": 52, "stiff_vibrations_per_cm": [2157, 2159, 2172], "bonded_neighbours_Å": {"Si11": "Si27 2.29, Si23 2.32, Si12 2.39", "Si15": "Si27 2.35, Si31 2.37, Si16 2.42, Si159 2.77", "Si159": "H163 1.48, Cl162 2.07, Cl160 2.09, Cl161 2.11, Si15 2.77", "Cl160": "Si159 2.09"}, "loewdin_charges_e": {"Si11": 0.21, "Si15": -0.08, "Si159": 0.95, "Cl160": -0.22, "mean of all atoms": 0.04}, "gap_eV": {"r²SCAN+rVV10": 0.75, "HSE06-D3(BJ)": 1.07}, "dipole_e_Å": -0.37}, {"state": "the path's end", "is": "a minimum", "energy_eV": -2.54, "lengths_Å": {"Si159–Si15": 2.34, "Cl160–Si11": 2.09, "Si159–Cl160": 3.82}, "stiff_vibrations_per_cm": [2165, 2168, 2234], "bonded_neighbours_Å": {"Si11": "Cl160 2.09, Si23 2.35, Si27 2.36, Si12 2.41", "Si15": "Si159 2.34, Si31 2.36, Si27 2.36, Si16 2.41", "Si159": "H163 1.48, Cl161 2.05, Cl162 2.07, Si15 2.34", "Cl160": "Si11 2.09"}, "loewdin_charges_e": {"Si11": 0.37, "Si15": -0.03, "Si159": 0.8, "Cl160": -0.24, "mean of all atoms": 0.04}, "gap_eV": {"r²SCAN+rVV10": 1.96, "HSE06-D3(BJ)": 2.41}, "dipole_e_Å": -0.11}]}, "structures": {"about": "Positions in Å of the reacting groups and the atoms that hold them, with the vacuum along +z. The slab is periodic in its plane, so two bonded atoms may be printed a cell apart. The minima and saddles are r²SCAN+rVV10's.", "the path's start": "Si11 8.41 7.68 14.94; Si12 10.81 7.68 14.99; Si15 8.44 11.54 14.90; Si16 10.83 11.54 14.98; Si23 7.79 5.76 13.76; Si27 7.77 9.61 13.78; Si31 7.79 13.47 13.75; Si159 6.21 10.47 17.63; Cl160 8.03 9.76 18.21; Cl161 4.79 9.72 18.87; Cl162 6.21 12.50 17.76; H163 5.93 10.04 16.26", "the saddle": "Si11 8.50 7.75 14.61; Si12 10.86 7.70 14.96; Si15 8.35 11.52 15.12; Si16 10.77 11.54 15.01; Si23 7.76 5.73 13.74; Si27 7.76 9.73 13.72; Si31 7.80 13.41 13.80; Si159 6.74 10.57 17.17; Cl160 8.38 9.35 17.61; Cl161 5.37 9.75 18.54; Cl162 6.80 12.50 17.90; H163 5.97 10.23 15.96", "the path's end": "Si11 8.42 7.68 14.94; Si12 10.83 7.68 14.98; Si15 8.39 11.53 14.97; Si16 10.80 11.53 15.00; Si23 7.79 5.75 13.75; Si27 7.79 9.61 13.74; Si31 7.79 13.47 13.77; Si159 7.25 11.44 17.02; Cl160 7.68 7.65 16.90; Cl161 8.54 11.23 18.60; Cl162 6.15 13.17 17.29; H163 6.27 10.34 17.09"}, "run_times": ["relaxations with the learned potential PET-MAD and D3(BJ) (158 atoms): 51 s on 8 vCPUs (AMD EPYC).", "r²SCAN+rVV10 relaxation in our DFT code, with the learned potential PET-MAD choosing the steps, 7 runs (158 to 163 atoms): 43 to 510 s each on 16 vCPUs (AMD EPYC, Intel Xeon).", "r²SCAN+rVV10 single point in our DFT code, with a search for lower electronic states, 10 runs (158 to 163 atoms): 191 to 385 s each on 16 vCPUs (AMD EPYC).", "search for the step's paths with the learned potential PET-MAD and D3(BJ) (163 atoms): 1,530 s on 16 vCPUs (Intel Xeon).", "r²SCAN+rVV10 relaxation of a molecule in our DFT code, with the learned potential PET-MAD choosing the steps (5 atoms): 15 s on 8 vCPUs (AMD EPYC).", "r²SCAN+rVV10 single point of a molecule in our DFT code, with a search for lower electronic states (5 atoms): 18 s on 8 vCPUs (AMD EPYC).", "r²SCAN+rVV10 search for saddles and their ends in our DFT code, with the learned potential PET-MAD choosing the steps (163 atoms): 4,345 s on 16 vCPUs (AMD EPYC).", "rev-vdW-DF2 single point of a molecule in our DFT code, with a search for lower electronic states (5 atoms): 12 s on 8 vCPUs (AMD EPYC).", "RPBE single point of a molecule in our DFT code, with a search for lower electronic states (5 atoms): 7 s on 8 vCPUs (AMD EPYC).", "HSE06-D3(BJ) single point of a molecule in our DFT code, with a search for lower electronic states (5 atoms): 16 s on 8 vCPUs (AMD EPYC).", "rev-vdW-DF2 single point in our DFT code, with a search for lower electronic states (158 atoms): 150 s on 16 vCPUs (AMD EPYC).", "RPBE single point in our DFT code, with a search for lower electronic states (158 atoms): 111 s on 16 vCPUs (AMD EPYC).", "HSE06-D3(BJ) single point in our DFT code, with a search for lower electronic states (158 atoms): 21 s on one H200.", "rev-vdW-DF2 single points on 3 structures in our DFT code, with a search for lower electronic states (163 atoms): 385 s on 16 vCPUs (AMD EPYC).", "RPBE single points on 3 structures in our DFT code, with a search for lower electronic states (163 atoms): 339 s on 16 vCPUs (AMD EPYC).", "HSE06-D3(BJ) single points on 3 structures in our DFT code, with a search for lower electronic states (163 atoms): 62 s on one H200.", "r²SCAN+rVV10 force constants by finite differences in our DFT code, 4 runs (158 to 163 atoms): 1,140 to 3,458 s each on 16 vCPUs (AMD EPYC).", "r²SCAN+rVV10 force constants by finite differences in our DFT code (5 atoms): 65 s on 8 vCPUs (AMD EPYC)."]}